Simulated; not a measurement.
{"formula": "Ag2NiBr6", "space_group": "P2_1/c", "property": "band gap", "method": {"name": "HSE06, without phonons or spin–orbit coupling", "program": "dft", "known_error": "In our tests on 44 magnetic insulators of 3d metals, HSE06 missed the measured gap, mostly an edge of absorption, by 0.7 eV on average, and was usually too wide."}, "notes": ["HSE06's band edges were sought on its k-mesh, at points where the ground state's bands lie at or near their edges, and where its own levels pointed to a narrower gap. So a place that symmetry doesn't fix is usually taken from those bands, and is only rough.", "HSE06 can hold up moments and open a false gap in a compound that is really a metal, as many with one d electron or a mixed valence are.", "Coordinates of k are in the reciprocal axes of the conventional cell.", "The remaining notes are on the crystal's structure and ground state.", "r²SCAN+U+rVV10 can choose the wrong magnetic order, or give one to a crystal that really has none."], "caution": "The crystal's structure or ground state is in some doubt; see the notes after the results.", "values": {"band_gap_eV": 0.32, "gap_type": "indirect", "valence_top_at": "zone-boundary point k = (0, 0.5, 0)", "conduction_bottom_at": "zone-boundary point k = (0.5, 0.5, −0.5)", "least_direct_gap_eV": 0.55, "least_direct_gap_at": "near k = (0.31, 0.37, −0.58)", "sizes_of_the_largest_moments_within_atomic_spheres_μB": {"Ni": 1.63, "Ag": 0.26, "Br": 0.17}}, "structure": {"cell": {"a": 6.555, "b": 6.197, "c": 12.795, "beta": 115.51}, "sites": [["Ag", "4e", 0.3288, -0.0099, 0.8289], ["Ni", "2a", 0, 0, 0], ["Br", "4e", 0.023, 0.743, 0.35], ["Br", "4e", 0.2912, 0.2409, 0.9868], ["Br", "4e", 0.3401, 0.7277, 0.6671]], "relaxed_in": "r²SCAN+U+rVV10 (U = 2.4 eV on Ni)", "starting_structure": "a calculated one from the Alexandria database"}, "ground_state": {"method": "r²SCAN+U+rVV10", "program": "dft", "energy_above_hull_meV_per_atom": 46, "band_gap_eV": 0.0, "magnetic_order": "antiferromagnetic"}, "notes_on_the_results": {"notes": ["The remaining notes are on the crystal's structure and ground state.", "The crystal comes out as a metal with its U, which suits insulators: a U favours moments, and an order of charges or orbitals that would open a gap can be missed."]}, "run_times": {"this_property": ["HSE06 single point with band energies, 5 runs (18 atoms, 36 k-points, spin-polarised): from 81 s (bands at 11 k-points) to 2.2 min (bands at 15 k-points) on 32 vCPUs (Intel Xeon), summing to 9.5 min.", "PBEsol+U single point, 2 runs (18 atoms, 8 k-points, spin-polarised): 20 s each on 4 vCPUs (Intel Xeon).", "PBEsol+U search for the lowest filling of the orbitals (18 atoms, 8 k-points, spin-polarised, light settings): 31 s on 4 vCPUs (Intel Xeon).", "Together these used 5.1 vCPU-hours."]}}